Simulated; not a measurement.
{"formula": "TeO2", "space_group": "P4_12_12", "property": "a dopant's or impurity's charge states, levels and formation energy", "of": {"defect": "interstitial Li"}, "series": ["Guests between the atoms in TeO2 (P4_12_12)", "Li between the atoms in different crystals"], "results": {"r²SCAN": {"method": {"name": "r²SCAN supercell at one k-point, searched from several starting structures in PBEsol, corrected for its size, and set against HSE06's band edges, with the energies of the states that are stable or nearly so from a larger supercell of 96 atoms", "program": "VASP 6.6.1 for the supercells and the alignment of the band edges, and our DFT code for the host's permittivities, gap in HSE06 and competing phases, with our own scripts for the search, the relaxations and the size correction", "known_error": "As it's run here, against 10 measured levels of interstitials (all in Si or Ge), this method was 0.08 eV off on average, or 7% of the gap (18% at worst), where guessing mid-gap is 27% off. Any that it didn't find in the gap (2) count as at its edge. That passed our mark. The tests of the method as it's run here weren't blind: the calculation, and our rules for which values count, were refined after results on those cases had been seen, though nothing was fitted to them. Formation energies were checked only for 8 interstitial 3d metals in Si, and were 0.43 eV (16%) from measured ones on average, and mostly too low.", "formation_energies": "They are VASP's, all lowered by 0.02 eV, which is our DFT code's difference from it on single points at a charge of +1, each with its own elements. That is because VASP's PAW files here are lighter."}, "values": {"host_band_gap_in_HSE06_eV": 4.17, "stable_charges": [1], "further_charges_may_be_stable": true, "transition_levels": [], "formation_energy_with_fermi_level_at_valence_band_top_eV": {"+1": -1.21}, "formation_energy_with_fermi_level_in_mid_gap_eV": 0.88, "growth_for_these_energies": {"favours_the_defect": "most", "chemical_potentials_from_elements_at_0_K_eV": {"Li": -2.97}, "in_equilibrium_with": ["elemental Te", "solid Li₂Te₂O₅ from the Materials Project"]}}, "bader_charges": {"method": "Bader's partition of r²SCAN's density in our DFT code, on VASP's structures and spins, in units of e. They are usually much smaller than formal charges.", "by_the_cell's_charge": {"+1": {"guest": 0.89, "nearest_neighbours": [{"element": "O", "count": 4, "mean_charge": -1.27, "in_the_perfect_crystal": -1.24}]}, "−1": {"guest": 0.89, "nearest_neighbours": [{"element": "O", "count": 4, "mean_charge": -1.28, "in_the_perfect_crystal": -1.24}]}}}, "second_code": {"method": "Our DFT code repeated the stable states in r²SCAN as single points on VASP's structures and spins, with its own PAW files and its own energies of the elements. It then searched each for a lower electronic state, with the spin free and the atoms held. The structures, the band edges, any change in a larger supercell and any hydrogen-like estimate are taken from the first calculation, so those aren't checked.", "formation_energy_from_the_elements_in_mid_gap": {"VASP_eV": -2.08, "dft_eV": -2.09, "difference_as_percent": -0.8}, "search_by_charge": {"+1": "It found no state more than 0.05 eV lower.", "−1": "It found no state more than 0.05 eV lower."}}}, "HSE06": {"method": {"name": "HSE06 supercell at one k-point, with the atoms relaxed from where r²SCAN left them after a search in PBEsol, and corrected for its size, with r²SCAN's changes of energy in a larger supercell of 96 atoms", "program": "Our DFT code, after the semilocal runs in VASP 6.6.1, with our own scripts for the search, the relaxations and the size correction", "known_error": "As it's run here, against 9 measured levels of interstitials (all in Si or Ge), this method was 0.13 eV off on average, or 12% of the gap (28% at worst), where guessing mid-gap is 26% off. Any that it didn't find in the gap (2) count as at its edge. That missed our pass mark, since it lacked over a fifth of the levels. It gave no value for 1 more. The tests of the method as it's run here weren't blind: the calculation, and our rules for which values count, were refined after results on those cases had been seen, though nothing was fitted to them."}, "values": {"host_band_gap_eV": 4.2, "stable_charges": [1], "further_charges_may_be_stable": true, "transition_levels": []}}, "DD-RSH-CAM": {"method": {"name": "DD-RSH-CAM supercell at one k-point, with the atoms relaxed from where r²SCAN left them after a search in PBEsol, and corrected for its size, with r²SCAN's changes of energy in a larger supercell of 96 atoms", "program": "Our DFT code, after the semilocal runs in VASP 6.6.1, with our own scripts for the search, the relaxations and the size correction", "known_error": "As it's run here, against 9 measured levels of interstitials (all in Si or Ge), this method was 0.23 eV off on average, or 20% of the gap (54% at worst), and mostly too high, where guessing mid-gap is 26% off. Any that it didn't find in the gap (2) count as at its edge. That missed our pass mark, since it lacked over a fifth of the levels. It gave no value for 1 more. The tests of the method as it's run here weren't blind: the calculation, and our rules for which values count, were refined after results on those cases had been seen, though nothing was fitted to them."}, "values": {"host_band_gap_eV": 4.97, "stable_charges": [1], "further_charges_may_be_stable": true, "transition_levels": []}}}, "agreement": "The functionals r²SCAN, HSE06 and DD-RSH-CAM agree that this defect can turn positive (a donor level), and that it is stable at a charge of +1. A level counts here however deep it is, and needn't dope the crystal. Further charges may be stable in each. These results aren't independent: the hybrids start from r²SCAN's structures and spins, or from each other's, and try no other charge, and r²SCAN takes HSE06's band edges.", "formation_energy_from_the_elements_in_mid_gap": {"about": "The guest comes from its element at 0 K, and any atom that it replaces returns to its own, so no compound limits their chemical potentials. The Fermi level is in the middle of HSE06's gap, and each method has its own lowest charge there. The elements have r²SCAN's structures and magnetic orders in each method, but for weak moments and moves worth under 0.05 eV, and any change that r²SCAN found in a larger supercell is added in each. Unless it's noted otherwise, the r²SCAN and rev-vdW-DF2 values are VASP's, shifted by our DFT code's difference from it on single points in r²SCAN. The HSE06 value comes from the same code and supercells as its levels, with no dispersion forces. The rev-vdW-DF2 value comes from single points in VASP on r²SCAN's structures and spins, at each charge within 0.5 eV of the lowest in r²SCAN. HSE06's and rev-vdW-DF2's formation energies haven't been checked against measurements.", "r²SCAN": {"program": "VASP, shifted towards our DFT code", "charge": 1, "energy_eV": -2.09}, "HSE06": {"program": "our DFT code", "charge": 1, "energy_eV": -1.92, "by_charge_with_fermi_level_at_valence_band_top_eV": {"+1": -4.02}}, "rev-vdW-DF2": {"program": "VASP, shifted towards our DFT code", "charge": 1, "energy_eV": -2.04}, "agreement": {"on_the_sign": "they agree", "spread_eV": 0.17, "spread_as_percent_of_the_mean_size": 8}}, "explaining_quantities": {"about": "These are for the first supercell, and the charges that came out stable, except those whose energy is only an estimate. Each functional relaxes from the last one's structure, and stops once it's predicted to gain under 8 meV more (16 in r²SCAN, after its first step), so distances may be a few hundredths of an Å off its own minimum, or still the last one's. One k-point can split bonds that should be equal, by as much as 6% for a soft centre in a narrow gap, and so a splitting of that size doesn't show a real distortion. A guest's move off its site may be false too. Orbitals are Kohn–Sham ones at the supercell's one k-point, which misses the band edges, and count from that functional's own valence-band top with no correction for the cell's charge, so they aren't transition levels. The nearest atoms needn't all be bonded.", "host_band_edges_on_r²SCAN's_structure_with_the_mean_potentials_aligned": {"r²SCAN": {"valence_band_top_eV": 0.0, "conduction_band_bottom_eV": 3.41}, "HSE06": {"valence_band_top_eV": -0.56, "conduction_band_bottom_eV": 3.61}}, "host_static_permittivity_in_r²SCAN_principal_values": [19.5, 19.5, 24.2], "r²SCAN": {"moments_and_shares": "within VASP's atomic spheres", "by_charge": {"+1": {"nearest_atoms_Å": {"O": [1.85, 1.98, 1.98, 2.09]}, "largest_move_of_a_host_atom_Å": 0.26, "the_cell's_moment_μB": 0, "highest_filled_orbital": {"eV": -0.12, "percent_on_the_guest": 0}, "lowest_empty_orbital": {"eV": 3.56, "percent_on_the_guest": 0}}, "-1": {"is_settled": false, "nearest_atoms_Å": {"O": [1.94, 1.98, 1.99, 2.32]}, "largest_move_of_a_host_atom_Å": 0.73, "the_cell's_moment_μB": 0, "highest_filled_orbital": {"eV": 1.39, "percent_on_the_guest": 1}, "lowest_empty_orbital": {"eV": 3.44, "percent_on_the_guest": 0}}}}, "HSE06": {"moments_and_shares": "Hirshfeld's and Voronoi's, in our DFT code", "by_charge": {"+1": {"nearest_atoms_Å": {"O": [1.86, 1.97, 1.98, 2.08]}, "largest_move_of_a_host_atom_Å": 0.26, "the_cell's_moment_μB": 0, "highest_filled_orbital": {"eV": -0.13, "percent_on_the_guest": 0}, "lowest_empty_orbital": {"eV": 4.4, "percent_on_the_guest": 1}}, "-1": {"is_settled": false, "nearest_atoms_Å": {"O": [1.93, 1.96, 2.0, 2.26]}, "largest_move_of_a_host_atom_Å": 0.75, "the_cell's_moment_μB": 0, "highest_filled_orbital": {"eV": 1.42, "percent_on_the_guest": 4}, "lowest_empty_orbital": {"eV": 4.25, "percent_on_the_guest": 0}}}}, "DD-RSH-CAM": {"moments_and_shares": "Hirshfeld's and Voronoi's, in our DFT code", "by_charge": {"+1": {"nearest_atoms_Å": {"O": [1.85, 1.97, 1.98, 2.08]}, "largest_move_of_a_host_atom_Å": 0.27, "the_cell's_moment_μB": 0, "highest_filled_orbital": {"eV": -0.16, "percent_on_the_guest": 0}, "lowest_empty_orbital": {"eV": 5.2, "percent_on_the_guest": 1}}, "-1": {"is_settled": false, "nearest_atoms_Å": {"O": [1.91, 1.94, 1.97, 2.29]}, "largest_move_of_a_host_atom_Å": 0.79, "the_cell's_moment_μB": 0, "highest_filled_orbital": {"eV": 1.44, "percent_on_the_guest": 4}, "lowest_empty_orbital": {"eV": 5.02, "percent_on_the_guest": 0}}}}}, "structure": {"host": {"relaxed_in": "r²SCAN", "relaxed_by": "our DFT code", "cell": {"a": 4.844, "c": 7.703}, "sites": [["Te", "4a", 0.0299, 0.0299, 0], ["O", "8b", 0.1388, 0.2619, 0.1841]], "starting_structure": "a measured one from the Crystallography Open Database"}, "defect_in_r²SCAN": {"supercell_vectors_Å": [[-9.689, 0.0, 0.0], [0.0, -9.689, 0.0], [-4.844, -4.844, 7.703]], "the_16_nearest_atoms_from_the_guest_by_charge_Å": {"+1": [["O", 0.93, -1.56, 0.37], ["O", -0.9, -0.94, -1.49], ["O", 1.73, 0.89, -0.39], ["O", -0.97, 1.25, 1.37], ["Te", 0.27, 2.47, -1.12], ["Te", -2.6, -0.28, 0.91], ["O", 1.42, 0.29, 2.36], ["Te", 2.61, -0.11, 0.95], ["Te", 0.41, -2.7, -1.04], ["O", -3.01, 0.89, -0.5], ["Te", 0.09, 1.95, 2.75], ["O", -0.47, 0.91, -3.41], ["Te", -2.07, -0.4, -2.88], ["O", 1.47, -2.12, -2.5], ["O", 0.82, 3.5, 0.35], ["O", -1.14, -3.37, 1.4]], "-1, not settled": [["O", -1.24, -0.99, 1.12], ["O", 0.6, 1.89, 0.01], ["O", -1.68, 0.74, -0.78], ["O", 0.93, -1.05, -1.84], ["Te", 2.5, 0.6, 0.65], ["Te", -0.49, 2.52, -1.38], ["Te", -0.55, -2.53, -1.38], ["Te", -2.97, 0.26, 0.53], ["O", 0.65, -3.0, -0.01], ["O", 0.02, 1.4, -2.81], ["O", 0.43, -0.54, 3.08], ["Te", -0.7, -2.15, 2.51], ["O", -2.47, 1.41, 1.96], ["O", 3.12, 0.51, -1.5], ["Te", 1.64, -0.01, -3.25], ["O", 2.33, 1.3, 2.62]]}}}, "notes": {"on all the methods": ["Charges from +1 to −1 were calculated, in a supercell of 48 atoms whose images lie 9.7 Å apart. There, at one mean-value k-point, away from Γ, VASP relaxed 38 defect structures with PBEsol, and then, with r²SCAN, the best at each charge that the defect held. A relaxation stops, often at its first step in the second functional, once it is predicted to gain under 4 meV more in the first or 8 meV in the second (16 after its first step), and that gain is counted. One that runs out of steps may have up to 50 meV left. The size correction (after Kumagai and Oba) uses a static permittivity of 19 to 24 by axis. Of the structures in PBEsol, 24 began from random places, at charges of +1 and −1, and five of these came to no usable end. Where PBEsol left other forms near the best there, the lowest few were relaxed in r²SCAN too. Last, one in PBEsol began from the best structure of a nearby charge. That stage, with its finds carried to nearby charges, lowered the first supercell's own state by 0.18 eV at 0 and 0.30 eV at −1. Since the first supercell's size can decide between close structures, three more of them, at charges of +1 and −1, were relaxed in r²SCAN in a larger one too. No clearly lower state came of that.", "At a charge of −1 the defect has more electrons than its kind usually holds. The extra electrons may be trapped on the host's atoms beside it, and no run shows whether they would be lower if trapped far away.", "Only its likeliest places and some random ones were calculated, so a lower one may have been missed.", "A guest that takes a host atom's site, and leaves that atom between the others, can count as this defect too, but the search often misses such forms. The values aren't compared with those of the two as separate defects, which may cost less.", "Only the nearest neighbours are listed, so longer bonds may be left out.", "Every value leaves out spin–orbit coupling, which in r²SCAN narrows the host's gap by 0.09 eV (3%).", "The host was relaxed with its symmetry kept. On a coarser k-mesh that both codes took, VASP's gap with the supercell's PAW files differs from our DFT code's in HSE06 by +0.014 eV (+0.3%), and in DD-RSH-CAM by −0.061 eV (−1.2%). The conduction-band bottom is set by our DFT code's gap, so depths below it from VASP's cells would change by as much against VASP's own.", "DD-RSH-CAM's share of exact exchange comes from the electronic permittivity in r²SCAN, and wasn't made self-consistent. Fitted to the screening in the random-phase approximation on r²SCAN's bands, its inverse range is 1.34 Å⁻¹.", "The search can still miss a lower structure. In 91 settled defects of a random sample, twelve further random starting structures at each charge that they held lowered the least energy at some Fermi level by over 0.1 eV in 11, in r²SCAN's first supercell. The median of those falls was 0.4 eV (17% of the gap), and the largest 1.9 eV. Counting unstable charges too, 27 of 424 states fell by over 0.1 eV. This record's values include no such further random structures.", "At a charge of 0 and −1, the stage with random starts replaced the search's earlier state, for a gain of under 0.5 eV. That earlier state may not have gone on to any larger supercell or hybrid, where it could be the lower. ", "To scale any error here, 0.1 eV is 2.4% of this crystal's gap in HSE06. The tests and other runs of ours that the methods' notes cite mostly used earlier builds of the programs."], "on r²SCAN": ["Aligned by the mean electrostatic potential, HSE06's valence-band top lies 0.56 eV below r²SCAN's, and its conduction-band bottom 0.20 eV above r²SCAN's, whose gap is 3.41 eV with the supercell's settings. Unless it is said below, a deep level stays put while those edges move, so its depth changes by that edge's shift.", "With r²SCAN, VASP also relaxed the states that are stable or nearly so in a larger supercell, of 96 atoms whose images lie 12.4 Å apart, and corrected them likewise. That changed their energies by −0.02 eV at +1, −0.09 eV at 0, −0.01 eV at 0 with the electron trapped and −0.28 eV at −1. The results include those changes, while the structures and the relaxation that follows a capture are the first cell's. Any other charge takes the change of the nearest one that was repeated without a trapped carrier. Counting from the valence-band top, the first cell alone gave (+1/−1) at 3.21 eV. Not all of that is settled. A still larger cell might move (+1/−1) by up to as much again, either way.", "At a charge of +1, it has 4 O at 1.85 to 2.09 Å. At a charge of −1, it has 4 O at 1.94 to 2.32 Å, and 2 O atoms have moved 0.6 to 0.7 Å off their sites.", "From its element at 0 K, whatever else that would form, it costs 2.97 eV less.", "The following capture's numbers are only for information, and aren't settled, since the energy of one of its two charges isn't. At a charge of 0 the defect can capture a hole from the valence-band top, which frees 3.32 eV. The atoms then move, by 5.8 amu^½ Å in mass-weighted distance, and give 1.95 eV to phonons, so the emission peaks at 1.37 eV. Of that relaxation, 0.30 eV is the correction for the cell's size, mostly for the ions' polarisation beyond it. The motion and its forces are only those within the cell. By the forces that set off that motion, the phonons' mean energy is 37 meV, and so the Huang–Rhys factor is 52. That makes the band 0.63 eV wide at half its height in the cold, and 0.81 eV at 300 K. The two states' parabolas cross 0.24 eV up, which is the classical barrier to capture without light. Any error in HSE06's gap passes into these energies. This capture is at the level (+1/0), 3.32 eV above the valence-band top and 0.85 eV below the conduction-band bottom. That isn't among the levels above, since the state at a charge of 0 misses being stable by 0.24 eV where it comes nearest. In that state the electron traps itself. 40% of its orbital is on one Te, with 36% in all on two O nearby. The Te's 4 bonds to O, of 1.87 to 2.28 Å, lengthen by between 0.04 and 0.17 Å. At one O, the angle between its two bonds closes from 138° to 114°.", "A charge more negative than 0 would be unusual for this defect, and isn't counted. Whether a charge more negative than +1 is stable isn't known, since that turns on an energy that this method can't give.", "These numbers aren't settled, and are only for information. With the Fermi level at the valence-band top, the formation energy came out at 2.11 eV at a charge of 0 and 4.96 eV at −1. Counted from the valence-band top, the runs put the level (+1/−1) at 3.08 eV.", "O₂ is taken as no richer than at 1000 K and 1 bar, and all else is at 0 K. With the Fermi level less than 1.21 eV above the valence-band top its energy is below zero, so it would form until it had pushed the Fermi level back.", "HSE06 often makes so wide a gap too narrow, by a few tenths of an eV or, in the widest, by over 2 eV, so levels may lie further from one edge or both than is given, and one just inside the true gap may be missed. The edges' error also passes into the formation energies of charged states, and of those with a shallow or localised carrier.", "The chemical potentials rest on energies at 0 K in r²SCAN, by our DFT code, of the elements, the host and any competing phases, each relaxed within its symmetry and searched for lower magnetic states in small cells. Those phases were picked from lists of known and predicted crystals by earlier calculations and learned potentials' estimates, so one may have been missed. Unmeasured cells that seem to be only the host with a little of the guest weren't counted.", "Between the charges +1 and −1 this Li's Bader charge changes by only 0.01 e, so the carriers that make that difference probably lie mostly on the host's atoms."], "on HSE06": ["Our DFT code then relaxed the perfect cell and four of the defect's structures in HSE06, on the same lattice. The perfect cell's atoms moved by up to 0.02 Å, which gained 0.09 eV, and the defect's structures were given the same moves beforehand. The valence-band top and the gap of 4.20 eV are HSE06's by our DFT code for the crystal's own cell, whose atoms were relaxed likewise, but on a k-mesh and with its symmetry kept. That widened the gap by 0.03 eV.", "The study in r²SCAN has these doubts. A charge more negative than 0 would be unusual for this defect, and isn't counted. Whether a charge more negative than +1 is stable isn't known, since that turns on an energy that this method can't give. The hybrid started only from its structures, so a level beside a charge of −1 isn't settled here either.", "At each structure's end our DFT code searched for a lower electronic state, with the net spin free. The atoms were held in that search, so it can miss a state that is lower only once they have moved. For the states that count it found none more than 0.03 eV lower.", "With r²SCAN, VASP also relaxed the states that are stable or nearly so in a larger supercell, of 96 atoms whose images lie 12.4 Å apart, and corrected them likewise. That changed their energies by −0.02 eV at +1, −0.01 eV at 0 and −0.28 eV at −1. HSE06 wasn't run in that cell, and its energies at those charges are given the same changes. A still larger cell might move a level by up to as much again, either way. Any other charge takes the change of the nearest one that was repeated without a trapped carrier. Where its own electron is spread and not trapped, that state takes the change of the one without it.", "As the Fermi level rises through the gap, the defect's charge seems to go from +1 to −1. (+1/−1) isn't settled, and came out 3.01 eV above the valence-band top and 1.18 eV below the conduction-band bottom. It takes more than one electron at once (negative U), and there the charge 0 lies 0.72 eV higher.", "Counting from the valence-band top, the study from r²SCAN's energies, in HSE06's gap of 4.17 eV on r²SCAN's structure, has (+1/−1) at 3.08 eV. Not all of that study's levels are settled.", "At a charge of +1, it has 4 O at 1.86 to 2.08 Å. At a charge of −1, it has 4 O at 1.93 to 2.26 Å, and 2 O atoms have moved 0.6 to 0.8 Å off their sites.", "The defect's own relaxation in HSE06 gained 0.01 eV at +1, 0.04 eV at 0 and 0.08 eV at −1.", "HSE06 often makes so wide a gap too narrow, by a few tenths of an eV or, in the widest, by over 2 eV, so levels may lie further from one edge or both than is given, and one just inside the true gap may be missed."], "on DD-RSH-CAM": ["Our DFT code then relaxed the perfect cell and four of the defect's structures in DD-RSH-CAM, on the same lattice. The perfect cell's atoms moved by up to 0.05 Å, which gained 0.74 eV, and the defect's structures were given the same moves beforehand. The valence-band top and the gap of 4.97 eV are DD-RSH-CAM's by our DFT code for the crystal's own cell, whose atoms were relaxed likewise, but on a k-mesh and with its symmetry kept. That widened the gap by 0.08 eV. DD-RSH-CAM's share of exact exchange falls from 100% at short range to 20% at long range, which is the inverse of the crystal's electronic permittivity, and is half way between at 0.4 Å.", "The study in r²SCAN has these doubts. A charge more negative than 0 would be unusual for this defect, and isn't counted. Whether a charge more negative than +1 is stable isn't known, since that turns on an energy that this method can't give. The hybrid started only from its structures, so a level beside a charge of −1 isn't settled here either.", "At each structure's end our DFT code searched for a lower electronic state, with the net spin free. The atoms were held in that search, so it can miss a state that is lower only once they have moved. For the states that count it found none more than 0.03 eV lower.", "With r²SCAN, VASP also relaxed the states that are stable or nearly so in a larger supercell, of 96 atoms whose images lie 12.4 Å apart, and corrected them likewise. That changed their energies by −0.02 eV at +1, −0.01 eV at 0 and −0.28 eV at −1. DD-RSH-CAM wasn't run in that cell, and its energies at those charges are given the same changes. A still larger cell might move a level by up to as much again, either way. Any other charge takes the change of the nearest one that was repeated without a trapped carrier. Where its own electron is spread and not trapped, that state takes the change of the one without it.", "As the Fermi level rises through the gap, the defect's charge seems to go from +1 to −1. (+1/−1) isn't settled, and came out 3.52 eV above the valence-band top and 1.45 eV below the conduction-band bottom. It takes more than one electron at once (negative U), and there the charge 0 lies 0.80 eV higher.", "Counting from the valence-band top, the study from r²SCAN's energies, in HSE06's gap of 4.2 eV, has (+1/−1) at 3.08 eV. That puts (+1/−1) 1.08 eV below HSE06's conduction-band bottom. Not all of that study's levels are settled.", "At a charge of +1, it has 4 O at 1.85 to 2.08 Å. At a charge of −1, it has 4 O at 1.91 to 2.29 Å, and 2 O atoms have moved 0.6 to 0.8 Å off their sites.", "The defect's own relaxation in DD-RSH-CAM gained 0.03 eV at +1, 0.07 eV at 0 and 0.17 eV at −1.", "In our tests on oxides of Zn, Cd or main-group metals, DD-RSH-CAM's gap was usually wider than the measured one, in nine of them by 0.7 eV on average. So this gap may be too wide, and levels may lie nearer one edge or both than is given."]}, "run_times": ["HSE06 single point, with a search for lower states, in our DFT code (48 atoms): 617 s on 8 vCPUs (Intel Xeon).", "HSE06 relaxation, with a search for lower states, in our DFT code, 5 runs (48 to 49 atoms): 159 to 571 s each on 8 vCPUs (AMD EPYC, Intel Xeon).", "HSE06 band edges of the host in our DFT code (12 atoms): 13 s on 16 vCPUs (AMD EPYC).", "HSE06 relaxation of the host's own cell in our DFT code (12 atoms): 64 s on 8 vCPUs (Intel Xeon).", "HSE06 band edges of the host in our DFT code (12 atoms): 73 s on 8 vCPUs (Intel Xeon).", "DD-RSH-CAM single point, with a search for lower states, in our DFT code (48 atoms): 354 s on 8 vCPUs (Intel Xeon).", "DD-RSH-CAM relaxation, with a search for lower states, in our DFT code, 5 runs (48 to 49 atoms): 384 to 1,805 s each on 8 vCPUs (AMD EPYC, Intel Xeon).", "DD-RSH-CAM band edges of the host in our DFT code (12 atoms): 32 s on 16 vCPUs (AMD EPYC).", "DD-RSH-CAM relaxation of the host's own cell in our DFT code (12 atoms): 380 s on 8 vCPUs (Intel Xeon).", "DD-RSH-CAM band edges of the host in our DFT code (12 atoms): 66 s on 8 vCPUs (AMD EPYC).", "HSE06 single point of a reference in our DFT code (1 atoms): 10 s on 8 vCPUs (AMD EPYC).", "r²SCAN single point, with a search for lower states, in our DFT code, 3 runs (48 to 49 atoms): 31 to 78 s each on 8 vCPUs (AMD EPYC, Intel Xeon).", "r²SCAN single point of a reference in our DFT code (1 atoms): 3 s on 8 vCPUs (AMD EPYC)."]}